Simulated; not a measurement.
{"formula": "CsBiMo2O8", "space_group": "P-3", "property": "Bader charges", "method": {"name": "r²SCAN, with Bader's analysis of the density", "program": "our DFT code", "known_error": "In our tests on over 100 crystals, our DFT code's and VASP's mean charges of an element differed by 0.01 e in the median, and by about 0.3 e at most, in perchlorates, where our DFT code's match a calculation with all the electrons."}, "notes": ["Sites are numbered by element in the order of the structure's list, and are given only where an element's atoms differ by 0.05 e or more.", "A Bader charge is not an oxidation state: in a salt it's usually smaller, and in an alloy it also counts how the atoms share the space.", "Our own script averages the atoms' charges, and gives any maximum of the density on a bond between two like atoms of a non-metal or metalloid to those atoms.", "The values leave out spin–orbit coupling.", "The remaining notes are on the crystal's structure and ground state.", "With spin–orbit coupling a gap in r²SCAN is usually too narrow, so it needn't be nearer the real one than the gap without."], "structure": {"cell": {"a": 6.028, "c": 8.326}, "sites": [["Cs", "1a", 0, 0, 0], ["Bi", "1b", 0, 0, 0.5], ["Mo", "2d", "1/3", "2/3", 0.2584], ["O", "2d", "1/3", "2/3", 0.0518], ["O", "6g", 0.1354, 0.3454, 0.3261]], "relaxed_in": "r²SCAN", "starting_structure": "a calculated one from the Alexandria database"}, "values": {"mean_charges_e": {"Cs": 0.92, "Bi": 2.18, "Mo": 2.71, "O": -1.06}, "charges_of_unlike_sites_e": {"O1": -0.95, "O2": -1.1}, "mean_basin_volumes_Å3": {"Cs": 36.8, "Bi": 18.0, "Mo": 11.8, "O": 19.9}}, "ground_state": {"method": "r²SCAN", "program": "our DFT code", "energy_above_hull_meV_per_atom": 29, "magnetic_order": "none"}, "notes_on_the_results": {"notes": ["The basins leave out 9% of the cell, where the density is under 0.001 electrons per bohr³.", "The remaining notes are on the crystal's structure and ground state.", "The crystal lies 29 meV per atom above another structure of this formula, one from the Materials Project in space group Pccm.", "Without spin–orbit coupling, a wide gap in r²SCAN of an oxide of Bi is typically within about 10% of the measured edge of absorption."]}, "run_times": {"this_property": ["Our DFT code, r²SCAN single point with Bader charges (12 atoms, 144 k-points): 10 s on 4 vCPUs (Intel Xeon)."]}}